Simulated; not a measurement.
{"title": "A matched pair for the selective deposition of Ru: Ru(C₆H₆)(chd), with no inhibitor, on TaN(100) and on SiO₂", "precursor": "Ru(C₆H₆)(chd) [(benzene)(1,3-cyclohexadiene)ruthenium]", "co-reactant": "H₂ [hydrogen]", "series": ["Selective deposition: Ru(C₆H₆)(chd) [(benzene)(1,3-cyclohexadiene)ruthenium], with no inhibitor, on two surfaces. The first is each member in turn, and the second is amorphous SiO₂ with 4.1 OH per nm²", "Selective deposition: each precursor, with no inhibitor, on two surfaces. The first is bare cubic TaN(100), distorted, and the second is amorphous SiO₂ with 4.1 OH per nm²"], "method": "Plane-wave PAW DFT, on periodic slabs. Learned potentials quenched any glass and proposed the poses and paths, and r²SCAN+rVV10 refined the lowest, so it gives the structures, bond lengths and charges. The other functionals' energies are single points on those structures, with hybrids only where the slab has a gap. A lower pose or path may exist, and only a few sorts of first reaction were searched.", "known_errors": "Such calculations failed our test of whether they predict a measured selectivity. A kinetic rule, which we fixed beforehand, turned their energies into a call of growth on one surface, on the other, or with no selectivity. It was right for 22 of 50 published cases (44%), where always saying “no selectivity” is right for 25. Of the 25 selective cases it got 6 and had 3 backwards, and it called 9 of the other 25 selective. Where all the functionals agreed it was right for 19 of 38. On 24 further cases it got 11, as does that same guess. This tests the slabs, the energies and that rule together, and says nothing of any one energy's accuracy. The simpler comparisons of rates that are given here weren't tested themselves, and neither they nor the methods' agreement should be read as a forecast of whether or where a film grows. Each surface is one small, ideal patch, which is taken to stay as it is. A rate is that of the most reactive site that was found, however scarce, so a face with few such sites can seem as reactive as one with many. Steps, grain boundaries, dirt, later reactions, the precursor's decomposition in the gas and the growth of nuclei are left out, so a ratio of first steps' rates isn't a film's selectivity. This method's transition states missed our check against measurements: r²SCAN+rVV10 put 18 of 19, mostly of small molecules on silicon and metals, lower against the gas than experiments do, and was off by 0.38 eV on average (76% of their mean size, or 3.7 decades in a rate at 250 °C), and rev-vdW-DF2 by 0.30 eV (59%). A second check judged r²SCAN+rVV10's mean errors by pass marks that we fixed beforehand. Its measurements are mostly of small molecules, and its desorptions mostly of weakly bound ones, near 200 K. The 55 free-energy barriers to desorption from metals were 22% off, mostly too high, which passes, but is no better than guessing one value for all (rev-vdW-DF2 was 30% off, mostly too low, and misses). Without Au and Ag r²SCAN+rVV10's error is 32%, which would miss. The 31 on bare oxides and graphite were 18% off, which passes (rev-vdW-DF2 was 29% off, and misses). The 20 prefactors of desorption were 1.5 decades off, mostly too high, which only just passes, but is no better than guessing one value for all. The 16 free-energy barriers to a first reaction on metals were 26% off, mostly too low, which misses (rev-vdW-DF2 was 26% off, mostly too low, and misses). The 14 free-energy barriers to a layer's decomposition on metals were 51% off, mostly too high, which misses, and is no better than guessing one value for all (rev-vdW-DF2 was 50% off, and misses). The worst was four times too high, in a perfect layer that left its fragments no free site, and 3 more layers gave no value. The 10 chances that a precursor reacts at a collision were 4.2 decades off, too high in 8, which misses, and is no better than guessing one value for all (rev-vdW-DF2 was 4.0 decades off, too high in 8, and misses). About half of those references are our estimates from the dose that saturates a face, whereas the calculation is for its best site. The 12 chances that H₂ or CH₄ reacts at a collision with a metal were 1.6 decades off, too high in 12, which passes (rev-vdW-DF2 was 1.0 decades off, too high in 10, and passes). The 43 full layers' densities were 27% off, which misses. On metals the outcome was right for 42 of 43 molecules that react on heating, and 18 of 27 that leave whole, which misses. Another 5 of its slowest cases hadn't ended. No rate was checked for a precursor of Mo, Ru or Hf, on a native oxide, or for any precursor on a layer. The TaN(100) slab isn't in its lowest form. The values here count from the slab as it was prepared, unless they say otherwise. We didn't test whether a state has taken a lower form. Our TaN(100) has only three planes, which may be too few. The SiO₂ slab isn't in its lowest form. The values here count from the slab as it was prepared, unless they say otherwise.", "definitions": "Energies are electronic ones, in eV, with no zero-point term. A binding energy, a top and a reaction energy count from the surface and the molecule apart, and are negative where they lie lower. A reaction's top is its highest saddle, or what stands in for one, and its products may lie higher still. Its barrier is that top above the whole molecule's bound state, as it's given. No barrier was searched between that state and the gas or a path's start, so the desorption barrier is taken as the binding's size. A reaction's values are those of the site where its path was followed, and its product may lie lower at another. A table of the fastest reaction's rates takes each method's own fastest at each temperature. A star marks what is bound to the surface, and ·H a molecule or ligand that has taken up a hydrogen.", "rates": {"about": "Rates are by transition-state theory, from each named method's energies on r²SCAN+rVV10's structures, with a value for each temperature. The spread is the range of the methods' logarithms. rev-vdW-DF2 and optB88-vdW are close kin, so their agreement shows little. Gases are ideal, with their translation, rigid rotation, symmetry number and spin. Calculated vibrations are r²SCAN+rVV10's harmonic ones, of the whole molecule and of the surface's light atoms that it engages. A small imaginary one counts as real, and any under 50 cm⁻¹ is raised to that. Estimated vibrations come from a rule of ours, which turns a gas's rigid motions into soft vibrations and is fitted to calculated ones, so their prefactors are only typical ones. On 919 calculated states, most of them outside that fit, it misses the free energy's thermal part by 12% on average (about 13-fold in a rate at 280 °C), and by far more with bulky ligands, so it's shifted to match a like calculated state where there is one. Where H₂ meets a precursor's fragment, the estimate for a top or an added product is instead the median of the like calculated ones, which misses those by 7% on average. Every site is taken to cover 0.2 nm², to match the calculated one, to ignore its neighbours and to trap each molecule that strikes it while it's empty. Desorption follows from that by detailed balance. “At once” marks a constant over kT/h, about 10¹³ s⁻¹, where this theory fails and no spread is given. A reaction's rate is how fast an unreacted site is converted for good, if that were its only reaction. A product can fall back until its by-product leaves, or until a further step uses it up, which is assumed to take a second. Only the time that a site spends unreacted is counted, so a rate can exceed that step's. An H atom that splits off an arriving molecule on a metal is assumed not to return. The rate includes the wait for a molecule, so it can't exceed the collisions, and methods that all reach that limit may still differ on the barrier. Tunnelling, other conformers and a weakly bound molecule's free gliding are left out, so the spread isn't the whole error. These are single steps on an ideal face, and not rates of growth.", "celsius": [150, 250, 350], "pressures_Pa": {"precursor": 10, "co-reactant": 100}}, "surfaces": {"TaN(100)": {"is": "bare cubic TaN(100), distorted", "note": "Real cubic TaN has vacancies. This perfect, thin slab distorts, which lifts one top N in four and lowers the energy by about 0.17 eV for each top Ta. That pattern is this cell's, not a measured one, and an adsorbate can change it.", "work_function_eV": {"r²SCAN+rVV10": 3.34}}, "SiO₂": {"is": "amorphous SiO₂ with 4.1 OH per nm²", "note": "This is one patch of 1.5 nm² of one glass, whose sites differ from each other and from other patches'. It has strained small rings, and hollows about 5 Å deep.", "slab's_band_edges_from_the_vacuum_eV": {"r²SCAN+rVV10": {"highest_filled": -8.15, "lowest_empty": -1.93}, "HSE06-D3(BJ)": {"highest_filled": -9.09, "lowest_empty": -1.75}}}}, "precursor_on_the_clean_surfaces": {"TaN(100)": {"cell": "1.54 nm², 96 atoms before the gas, 3×3 k-points and 510 eV", "doubts": ["Some of these results are doubtful; see the notes after them."], "whole_molecule": {"held_by": "8 bonds between its C and the face's Ta and 1 bond between its Ru and the face's N", "shortest_distances_Å": {"its C to the face's Ta": 2.18, "its Ru to the face's N": 2.04}, "its_most_stretched_bond": "Ru–C, by 127%", "bader_charge_of_the_bound_molecule_e": -1.98, "binding_energy_eV": {"r²SCAN+rVV10": -3.41, "rev-vdW-DF2": -2.72, "optB88-vdW": -2.93, "spread": "0.69 eV (20%)"}, "vibrations": "calculated", "desorption": {"log10_prefactor_per_second_at_250_C": 20.1, "log10_rate_constant_per_second": {"r²SCAN+rVV10": [-21.0, -13.1, -7.8], "rev-vdW-DF2": [-12.9, -6.5, -2.3], "optB88-vdW": [-15.4, -8.6, -4.0], "spread": [8.1, 6.6, 5.5]}}}, "fastest_reaction_by_r²SCAN+rVV10_at_250_C": {"doubts": ["Some of these results are doubtful; see the notes after them."], "sort": "scission of one of its C–H bonds on the face's metal atoms", "lengths_at_its_top_Å": {"C–H, parting": 1.5}, "bader_charge_of_the_gas's_atoms_at_its_end_e": -1.46, "vibrations": "calculated", "log10_prefactor_per_second_at_250_C": 15.1, "notes_on_the_results": {"doubts": ["By r²SCAN+rVV10 at 250 °C its H could return within a second, so its rate holds only if that H is carried off.", "Another proposed path, which might be lower, came to nothing in DFT."]}}, "notes_on_the_results": {"doubts": ["The bound molecule comes within 2.9 Å of its periodic image, so its energy includes that contact.", "The bound molecule has a bond far longer than in the gas (Ru–C, by 127%), so it's only loosely called whole. Its binding, and the barriers that count from it, are those of a molecule that has already opened or partly come apart.", "The single point of the bound molecule has a force of 0.14 eV/Å, where the run that made its structure had 0.03. That run had no spin, and the single point has moments."]}}, "SiO₂": {"cell": "1.45 nm², 101 atoms before the gas, 1×1 k-points and 540 eV", "whole_molecule": {"held_by": "no bond or hydrogen bond, going by distances", "shortest_distances_Å": {"its C to the face's H": 2.11}, "bader_charge_of_the_bound_molecule_e": 0.08, "binding_energy_eV": {"r²SCAN+rVV10": -1.08, "rev-vdW-DF2": -0.96, "optB88-vdW": -1.28, "HSE06-D3(BJ)": -1.19, "ωB97M-V": -1.16, "spread": "0.32 eV (30%)"}, "vibrations": "calculated", "desorption": {"log10_prefactor_per_second_at_250_C": 17.9, "log10_rate_constant_per_second": {"r²SCAN+rVV10": [6.6, 8.8, 10.2], "rev-vdW-DF2": [8.0, 9.9, 11.2], "optB88-vdW": [4.2, 6.8, 8.6], "HSE06-D3(BJ)": [5.3, 7.7, 9.3], "ωB97M-V": [5.6, 8.0, 9.6], "spread": [3.8, 3.1, 2.6]}}}, "fastest_reaction_by_r²SCAN+rVV10_at_250_C": {"equation": "O–H* + Ru(C₆H₆)(chd) → O–Ru(C₆H₆)(chd·H)*", "doubts": ["Its top is the highest structure on the lowest way through all that DFT's search calculated, and may be no true saddle.", "Some of these results are doubtful; see the notes after them."], "sort": "addition of the face's O–H to its chd ligand and its Ru", "lengths_at_its_top_Å": {"O–H, parting": 1.34, "H–C, forming": 1.45, "Ru–O, forming": 3.23}, "bader_charge_of_the_gas's_atoms_at_its_end_e": 0.79, "vibrations": "calculated", "log10_prefactor_per_second_at_250_C": 12.4, "notes_on_the_results": {"doubts": ["An approximate top stands in for its transition state, so its rate is rough. By r²SCAN+rVV10 at 250 °C its product mostly falls back, so its rate rests on the assumed further step, and would be higher if that is quicker."]}}, "other_reactions": [{"equation": "O–H* + Ru(C₆H₆)(chd) → O–Ru(chd)(C₆H₆·H)*", "doubts": ["Some of these results are doubtful; see the notes after them."], "notes_on_the_results": {"doubts": ["At 250 °C its product mostly falls back.", "Another proposed path, which might be lower, came to nothing in DFT.", "A path with a saddle 0.33 eV lower was passed over, for its poorer product or its other stages.", "Its reaction energy is that of a lower form of the product, to which no way was calculated."]}}, {"equation": "Ru(C₆H₆)(chd) → Ru(C₆H₆)* + chd, with further changes of bonds", "doubts": ["Its rate, and any one energy for its whole equation, let the by-product leave as the product takes its settled form, which has more bonds to the face. No barrier to that was searched for, so the rate is an upper limit."], "r²SCAN+rVV10": {"reaction_energy_with_the_by_product_in_the_gas_eV": 1.05}, "notes_on_the_results": {"doubts": ["Bonds other than its own changed too, and the energies include that."]}}]}}, "co_reactant_on_the_clean_surface": {"TaN(100)": {"cell": "1.54 nm², 96 atoms before the gas, 3×3 k-points and 510 eV", "doubts": ["Some of these results are doubtful; see the notes after them."], "whole_molecule": {"held_by": "no bond or hydrogen bond, going by distances", "shortest_distances_Å": {"its H to the face's Ta": 2.24}, "bader_charge_of_the_bound_molecule_e": 0.0, "binding_energy_eV": {"r²SCAN+rVV10": -0.19, "rev-vdW-DF2": -0.08, "optB88-vdW": -0.08, "spread": "0.11 eV (58%)"}, "vibrations": "calculated", "desorption": {"log10_rate_constant_per_second": {"r²SCAN+rVV10": ["at once", "at once", "at once"], "rev-vdW-DF2": ["at once", "at once", "at once"], "optB88-vdW": ["at once", "at once", "at once"]}}}, "fastest_reaction_by_r²SCAN+rVV10_at_250_C": {"equation": "H₂ → H* + H*, on the face's metal atoms", "doubts": ["Some of these results are doubtful; see the notes after them."], "sort": "scission of its H–H bond on the face's metal atoms", "lengths_at_its_top_Å": {"H–H, parting": 1.07}, "bader_charge_of_the_gas's_atoms_at_its_end_e": -0.92, "barrier_eV": {"r²SCAN+rVV10": 0.33, "rev-vdW-DF2": 0.38, "optB88-vdW": 0.4, "spread": "0.07 eV (21%)"}, "top_eV": {"r²SCAN+rVV10": 0.13, "rev-vdW-DF2": 0.3, "optB88-vdW": 0.32, "spread": "0.19 eV (146%)"}, "reaction_energy_eV": {"r²SCAN+rVV10": -1.17, "rev-vdW-DF2": -0.83, "optB88-vdW": -0.94, "spread": "0.34 eV (29%)"}, "vibrations": "calculated", "log10_prefactor_per_second_at_250_C": 12.2, "notes_on_the_results": {"doubts": ["By r²SCAN+rVV10 at 250 °C its H could return within a second, so its rate holds only if that H is carried off."]}}, "log10_rate_of_the_fastest_reaction_per_site_per_second": {"r²SCAN+rVV10": [2.4, 2.7, 2.9], "rev-vdW-DF2": [0.4, 1.1, 1.5], "optB88-vdW": [0.2, 0.9, 1.4], "spread": [2.2, 1.8, 1.5]}, "other_reactions": [{"equation": "H₂ → H* + H*, with one H going to the face's N", "r²SCAN+rVV10": {"top_eV": 0.4, "reaction_energy_eV": -0.54}, "notes_on_the_results": {"doubts": ["At 250 °C its product mostly falls back."]}}], "notes_on_the_results": {"doubts": ["The single point of the bound molecule has a force of 0.13 eV/Å, where the run that made its structure had 0.02. That run had no spin, and the single point has moments."]}}}, "comparison": {"about": "These are calculated steps on ideal slabs, and no forecast of whether or where a film grows, even where the methods agree. A rule that we built on such steps called 22 of 50 published cases of selective deposition rightly (44%), where always saying “no selectivity” gets 25. What follows comes from the same states as the rates above. The precursor's uptake is how often an empty site gains it for at least a second. Where the bound molecule stays that long, every collision is assumed to count, less any that a calculated saddle before that state turns back. Otherwise it's the collisions times the chance of its likeliest reaction that leaves its central atom there. It has a range where a product can fall back or carry that atom off, or where the whole molecule, if it ignored its neighbours, would fill most sites but leaves within a second, as the further step that uses that state up takes a second or no time. Where r²SCAN+rVV10 has a by-product leave within that second, its calculated exit is the further step, and gives no range.", "log10_of_the_precursor's_uptake_on_TaN(100)_over_that_on_SiO₂": {"r²SCAN+rVV10": ["0.0 to 4.2", "0.0 to 7.1", "0.1 to 9.0"], "rev-vdW-DF2": ["0.0 to 6.0", "0.0 to 8.6", "0.3 to 10.3"], "optB88-vdW": ["0.0 to 1.1", "0.0 to 4.5", "0.0 to 6.9"], "spread": [4.9, 4.1, 3.4]}, "at_250_C": "By r²SCAN+rVV10, on TaN(100) the precursor binds by 3.4 eV and stays, and is assumed to be taken up at every collision, which is an upper limit, as any barrier on its way in is left out. On TaN(100) its bound state already has a bond far longer than in the gas, and so is partly reacted. On SiO₂ the precursor is taken up by reacting (O–H* + Ru(C₆H₆)(chd) → O–Ru(C₆H₆)(chd·H)*), at very roughly 10^-3 s⁻¹, or at very roughly 10^4 s⁻¹ if that product, which can fall back, is used up at once. On SiO₂ the top is approximate, so the rate is rough. On SiO₂ that reaction may have an easier way than the one that is given, so the rate may be too low. Its calculated uptake is left undecided between the two by all 3 methods."}, "run_times": {"about": "Measured hours of all the calculations that this pair draws on, most of which other records share. A card is a GPU.", "programs": ["dft", "dft", "PET-MAD-S 1.6.0", "dft-python", "simple-dftd3 1.7"], "r²SCAN+rVV10": {"core_hours": 2913.07, "card_hours": 0.15}, "rev-vdW-DF2": {"core_hours": 89.26}, "optB88-vdW": {"core_hours": 90.25}, "HSE06-D3(BJ)": {"core_hours": 22.27, "card_hours": 0.12}, "ωB97M-V": {"core_hours": 101.59, "card_hours": 0.22}, "searches, and other runs": {"core_hours": 518.18, "card_hours": 0.29}}}